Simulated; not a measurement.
{"formula": "Ni3Si", "space_group": "Pm-3m", "property": "the elastic constants, and the bulk, shear and Young's moduli", "method": {"name": "small strains, starting from the crystal as relaxed in r²SCAN+D3", "program": "our DFT code", "run_in": "r²SCAN+D3", "as_run": ["Our DFT code strained the relaxed crystal, in r²SCAN+D3."], "in_general": "The cell is strained slightly along each independent direction, its atoms are relaxed, and the elastic constants are read from the stresses, in the ground state's own method and magnetic order. The moduli are Hill's means for a dense polycrystal at 0 K. They say how a perfect crystal gives at first, and nothing of when it yields or breaks. Our DFT code, VASP or ABINIT gives the forces and stresses, and our own scripts fit the constants to them. Outside our DFT code they also relax the atoms, and they correct VASP's stress for its cutoff."}, "notes": ["Our DFT code strained the relaxed crystal, in r²SCAN+D3."], "values": {"bulk_modulus_in_GPa": 251, "shear_modulus_in_GPa": 123, "Young's_modulus_in_GPa": 318}, "structure": {"cell": {"a": 3.447}, "sites": [["Ni", "3c", 0, 0.5, 0.5], ["Si", "1a", 0, 0, 0]], "relaxed_in": "r²SCAN+D3", "starting_structure": "a calculated one from the Materials Project"}, "notes_on_the_results": {"notes": ["Elastic constants in GPa (atoms relaxed under strains of about 2%): C₁₁ = 363, C₁₂ = 195, C₄₄ = 160.", "A polycrystal, by Hill's mean: bulk modulus 251 GPa, shear modulus 123 GPa, Young's modulus 318 GPa, Poisson's ratio 0.29."]}, "run_times": {"this_calculation": ["Our DFT code, r²SCAN+D3 relaxation in a fixed cell for the elastic constants, 2 runs (4 atoms, 21×21×21 k-mesh, 1 step): 14 to 15 s each on 16 vCPUs (AMD EPYC)."]}}